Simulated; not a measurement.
{"formula": "Pt5Zn6", "space_group": "Immm", "property": "Bader charges", "method": {"name": "r²SCAN, with Bader's analysis of the density", "program": "our DFT code", "known_error": "In our tests on over 100 crystals, our DFT code's and VASP's mean charges of an element differed by 0.01 e in the median, and by about 0.3 e at most, in perchlorates, where our DFT code's match a calculation with all the electrons."}, "notes": ["Sites are numbered by element in the order of the structure's list, and are given only where an element's atoms differ by 0.05 e or more.", "A Bader charge is not an oxidation state: in a salt it's usually smaller, and in an alloy it also counts how the atoms share the space.", "Our own script averages the atoms' charges, and gives any maximum of the density on a bond between two like atoms of a non-metal or metalloid to those atoms.", "Electrons between the atoms, as in an electride, count as an atom's unless the density has a maximum there.", "The values leave out spin–orbit coupling."], "values": {"mean_charges_e": {"Pt": -0.76, "Zn": 0.63}, "charges_of_unlike_sites_e": {"Pt1": -0.8, "Pt2": -0.85, "Pt3": -0.65}, "mean_basin_volumes_Å3": {"Pt": 19.2, "Zn": 11.3}}, "structure": {"cell": {"a": 4.352, "b": 5.772, "c": 13.043}, "sites": [["Pt", "2a", 0, 0, 0], ["Pt", "4i", 0, 0, 0.3305], ["Pt", "4j", 0.5, 0, 0.1607], ["Zn", "4h", 0, 0.2305, 0.5], ["Zn", "8l", 0, 0.2602, 0.1622]], "relaxed_in": "r²SCAN", "starting_structure": "a calculated one from the Alexandria database"}, "ground_state": {"method": "r²SCAN", "program": "our DFT code", "energy_above_hull_meV_per_atom": 28, "magnetic_order": "none"}, "run_times": {"this_property": ["Our DFT code, r²SCAN single point with Bader charges (11 atoms, 540 k-points): 44 s on 4 vCPUs (AMD EPYC)."]}}